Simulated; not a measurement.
{"formula": "Ti6NiRh", "space_group": "I4/mmm", "property": "Bader charges", "method": {"name": "r²SCAN, with Bader's analysis of an all-electron density by linearised augmented plane waves (LAPW), on the structure that was relaxed by PAW", "program": "The DFT code, after a first analysis in the DFT code", "known_error": "LAPW is used since a first analysis by PAW showed a very flat density between the atoms. There a small change of the density can create, remove or multiply the electrons outside the atoms, and the DFT code warns that even a small error or strain can change an atom's charge by over 1 e. We give no figure for LAPW's own error, and these values are for one functional, one volume and one k-mesh, and for its default basis. A larger basis can still change or remove a faint maximum."}, "notes": ["Sites are numbered by element in the order of the structure's list, and are given only where an element's atoms differ by 0.05 e or more.", "A Bader charge is not an oxidation state: in a salt it's usually smaller, and in an alloy it also counts how the atoms share the space.", "Our own script averages the atoms' charges, and gives any maximum of the density on a bond between two like atoms of a non-metal or metalloid to those atoms.", "Electrons between the atoms, as in an electride, count as an atom's unless the density has a maximum there."], "values": {"mean_charges_e": {"Ti": 0.59, "Ni": -1.25, "Rh": -1.87}, "charges_of_unlike_sites_e": {"Ti1": 0.32, "Ti2": 0.73}, "mean_basin_volumes_Å3": {"Ti": 13.7, "Ni": 17.3, "Rh": 22.1}, "electrons_outside_the_atoms_per_formula_unit": 0.42}, "structure": {"cell": {"a": 4.298, "c": 13.396}, "sites": [["Ti", "4e", 0, 0, 0.2496], ["Ti", "8g", 0, 0.5, 0.1145], ["Ni", "2a", 0, 0, 0], ["Rh", "2b", 0, 0, 0.5]], "relaxed_in": "r²SCAN", "starting_structure": "a calculated one from the Alexandria database"}, "ground_state": {"method": "r²SCAN", "program": "dft", "energy_above_hull_meV_per_atom": 45, "magnetic_order": "none"}, "notes_on_the_results": {"notes": ["The density has maxima away from the nuclei, whose 0.42 electrons per formula unit belong to no atom.", "Those maxima are faint: on the way to a nearby nucleus the density falls by at most 0.11%. The charges of a formula unit's atoms add up to the electrons outside the atoms, and so depend on them too.", "Without the faint maxima, the charge of one of Ti's sites would be about 0.11 e lower, by a rough estimate that shares each maximum equally among its nearest atoms.", "A run by PAW on the same build, with a cutoff of 700 eV, has 0.41 electrons per formula unit outside the atoms, and the same charges within 0.01 e."]}, "run_times": {"this_property": ["r²SCAN single point with Bader charges (8 atoms, 800 k-points): 47 s on 4 vCPUs (AMD EPYC).", "r²SCAN all-electron LAPW single point with Bader charges (8 atoms, 800 k-points): 2.4 min on 4 vCPUs (Intel Xeon).", "r²SCAN single point with Bader charges (8 atoms, 800 k-points, 700 eV cutoff): 29 s on 4 vCPUs (Intel Xeon).", "Together these used 15 vCPU-minutes."]}}